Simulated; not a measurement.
{"formula": "Ta6W3Mo", "space_group": "P2_1/m", "property": "relaxed structure and formation energy", "method": {"name": "r²SCAN", "program": "dft", "known_error": "On alloys and other crystals with few anions or none in our tests, it missed measured formation enthalpies by 0.05 eV per atom and volumes by 1.5% on average. Its competing phases and elements may have used any of our builds. Put on one zero, their energies agreed within 0.13 meV per atom in nine of ten, but about one magnetic run in fifty ended in another state."}, "notes": ["A learned potential took the relaxation's first steps, and DFT finished it. No distortion of lower symmetry was looked for, except any that an order of spins or orbitals brings, so the crystal may be unstable against one.", "The values with spin–orbit coupling rest on a further run, with no atom moved. All the others leave it out.", "The hull is built from a list of measured and predicted phases of these elements, in the same method. Most of those were relaxed by a learned potential and then loosely by DFT, which in a few left the potential's cell as it was.", "In our tests the cohesive energies of 22 transition metals missed by 0.4 eV per atom on average, and a compound carries its elements' errors in proportion.", "The states at the Fermi level are averaged over about 0.1 eV.", "A label such as Ta1 counts that element's sites, in the structure's order.", "The formation energy is relative to bcc Ta, bcc W and bcc Mo.", "Our list of phases has no other structure of this formula, so none was compared."], "structure": {"cell": {"a": 7.947, "b": 4.577, "c": 9.723, "beta": 105.96}, "sites": [["Ta", "2e", 0.046, 0.25, 0.4007], ["Ta", "2e", 0.2514, 0.25, 0.9971], ["Ta", "2e", 0.3496, 0.25, 0.301], ["Ta", "2e", 0.4461, 0.25, 0.6027], ["Ta", "2e", 0.6528, 0.25, 0.1976], ["Ta", "2e", 0.8538, 0.25, 0.8024], ["W", "2e", 0.1488, 0.25, 0.6992], ["W", "2e", 0.7466, 0.25, 0.501], ["W", "2e", 0.9531, 0.25, 0.1012], ["Mo", "2e", 0.5516, 0.25, 0.8987]], "relaxed_in": "r²SCAN", "before_relaxation": {"source": "a calculated one from the Alexandria database", "space_group": "P2_1/m", "cell": {"a": 7.985, "b": 4.603, "c": 9.737, "beta": 105.52}, "sites": [["Ta", "2e", 0.0463, 0.25, 0.4005], ["Ta", "2e", 0.2512, 0.25, 0.9977], ["Ta", "2e", 0.3495, 0.25, 0.3005], ["Ta", "2e", 0.4467, 0.25, 0.6022], ["Ta", "2e", 0.6523, 0.25, 0.1976], ["Ta", "2e", 0.8535, 0.25, 0.8023], ["W", "2e", 0.1492, 0.25, 0.6995], ["W", "2e", 0.7473, 0.25, 0.5004], ["W", "2e", 0.9527, 0.25, 0.1012], ["Mo", "2e", 0.5513, 0.25, 0.899]]}}, "values": {"formation_energy_eV_per_atom": -0.094, "energy_above_hull_meV_per_atom": 21, "cohesive_energy_eV_per_atom": 7.82, "band_gap_eV": 0.0, "states_at_fermi_level_per_eV_per_atom": 0.88, "unenhanced_sommerfeld_coefficient_mJ_per_K2_per_mol_of_atoms": 2.08, "density_g_per_cm3": 16.93, "volume_Å3_per_atom": 17.0, "magnetic_order": "none", "formation_energy_with_spin_orbit_eV_per_atom": -0.093, "band_gap_with_spin_orbit_eV": 0.0, "states_at_fermi_level_with_spin_orbit_per_eV_per_atom": 0.91, "dimensions_of_bonding": 3, "is_polar": false, "nearest_neighbours_Å": {"Ta–Mo": 2.77, "Ta–W": 2.77, "Ta–Ta": 2.81}, "neighbours": {"Ta1": "7 W at 2.78 to 2.83 Å and 7 Ta (1 at 2.84 and 6 at 3.20 to 3.26 Å)", "Ta2": "4 W (1 at 2.79 and 3 at 2.82 Å), 3 Mo at 2.80 Å and 7 Ta (1 at 2.84 and 6 at 3.19 to 3.26 Å)", "Ta3": "8 Ta at 2.81 to 2.85 Å, 4 W at 3.22 Å and 2 Mo at 3.23 Å", "Ta4": "1 Mo at 2.77 Å, 4 W (1 at 2.77, 2 at 2.78 and 1 at 2.82 Å) and 9 Ta (3 at 2.81 to 2.82 and 6 at 3.23 to 3.30 Å)", "Ta5": "4 W (1 at 2.79, 2 at 2.80 and 1 at 2.84 Å), 3 Mo (1 at 2.79 and 2 at 2.81 Å) and 7 Ta at 2.85 to 3.25 Å", "Ta6": "5 W (2 at 2.77, 2 at 2.79 and 1 at 2.82 Å), 1 Mo at 2.81 Å and 8 Ta (2 at 2.82 and 6 at 3.21 to 3.29 Å)", "W1": "8 Ta at 2.77 to 2.80 Å, 5 W (2 at 3.24, 1 at 3.25 and 2 at 3.26 Å) and 1 Mo at 3.25 Å", "W2": "11 Ta (8 at 2.78 to 2.84 and 3 at 3.22 Å) and 3 W (1 at 3.25 and 2 at 3.26 Å)", "W3": "9 Ta (8 at 2.77 to 2.82 and 1 at 3.22 Å), 4 W at 3.24 Å and 1 Mo at 3.26 Å", "Mo": "10 Ta (8 at 2.77 to 2.81 and 2 at 3.23 Å), 2 W at 3.25 and 3.26 Å and 2 Mo at 3.27 Å"}, "lowest_mixture_of_other_formulas": [{"formula": "Ta3WMo", "space_group": "C2/m", "share_of_atoms": 0.5, "formation_energy_eV_per_atom": -0.139, "structure_is_from": "Alexandria"}, {"formula": "Ta2W", "space_group": "I4/mmm", "share_of_atoms": 0.3, "formation_energy_eV_per_atom": -0.079, "structure_is_from": "Alexandria"}, {"formula": "TaW", "space_group": "Imma", "share_of_atoms": 0.2, "formation_energy_eV_per_atom": -0.107, "structure_is_from": "OQMD"}], "energy_above_that_mixture_meV_per_atom": 21}, "notes_on_the_results": {"notes": ["The relaxed crystal is itself among the listed phases, one from Alexandria.", "No lower state came from starting with parallel or opposed spins."]}, "run_times": {"relaxation_and_ground_state": ["The learned potential PET-MAD, first guess at the structure, which DFT may not use (20 atoms): 12 s on 4 vCPUs (Intel Xeon).", "r²SCAN single point, 13 runs: from 22 s (20 atoms, 120 k-points, light settings) to 3.0 min (40 atoms, 48 k-points, spin-polarised, light settings) on 4 vCPUs, summing to 17 min.", "r²SCAN relaxation (20 atoms, 120 k-points, 7 steps): 43 s on 16 vCPUs (AMD EPYC).", "r²SCAN single point with band energies (20 atoms, 140 k-points, bands at 208 k-points): 3.0 min on 4 vCPUs (Intel Xeon Platinum 8488C).", "r²SCAN single point with density of states (20 atoms, 70 k-points, 560-point k-mesh for the density of states): 67 s on 4 vCPUs (Intel Xeon).", "r²SCAN+SOC single point with density of states (20 atoms, 70 k-points, 560-point k-mesh for the density of states): 97 s on 16 vCPUs (AMD EPYC).", "Together these used 2.0 vCPU-hours."]}}